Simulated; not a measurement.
{"formula": "SmPN3", "space_group": "C2/c", "property": "orbital make-up of the electronic states", "method": {"name": "r²SCAN, with Löwdin's projections of the states", "program": "our DFT code", "known_error": "In our tests on 61 crystals, our DFT code and VASP agreed within 0.05 eV on a centre and 1 point on a share nine times in ten, but another choice of orbitals often changes a share by 10 to 60% of itself, and typically moves a centre by 0.1 eV, or by 0.3 for an early metal's d and 0.7 for a metal's p."}, "notes": ["Our DFT code projects the states on free atoms' orbitals, made orthogonal by Löwdin's method, and our own script averages over energy, so counts and shares are approximate.", "A shell's centre is the mean energy of the middle 80% of its filled states, over all its element's atoms, and its marks are the means around their 10% and 90% points. Its count includes its share of the bonds, so a formally empty shell has one too.", "What a shell has below the lowest energy that is counted, as in the 2s bands of N, O and F, is left out, so its count can be short.", "Energies are from the valence-band top, and states are counted down to −12 eV. A shell may have gaps between its marks, so its centre is a mean and needn't be a level. Weight in a distant band can pull a mark far out, and the centre too.", "The shares of the highest filled and the lowest empty state are means over any states that are degenerate with them. Those within 0.3 eV can differ, since a flatter band nearby can outweigh that state.", "The rest of the states lies in shells that aren't named, such as most elements' outer s, or in no orbital, as between the atoms. Most metals' empty p shells aren't projected on, so their neighbours' counts and shares take in part of that weight.", "The d shell of Sm is wide enough to take in part of the neighbours' states, so its weight in the filled states can be too high.", "The remaining notes are on the crystal's structure and ground state.", "Sm is calculated as trivalent, with its 4f electrons held in the core, so their moment and levels are left out. Its PAW file is pslibrary's, regenerated with an added f projector that was set by agreement with VASP.", "Sm's empty 4f level may really lie below the conduction band, and narrow the gap.", "The gap in r²SCAN is typically 20 to 30% too narrow, by our tests."], "values": {"filled_shells": {"Sm 5d": {"electrons_per_atom": 1.4, "centre_eV": -3.0, "lower_mark_eV": -6.1, "upper_mark_eV": -1.0}, "P 3p": {"electrons_per_atom": 1.3, "centre_eV": -6.35, "lower_mark_eV": -9.6, "upper_mark_eV": -2.6}, "N 2p": {"electrons_per_atom": 4.1, "centre_eV": -3.29, "lower_mark_eV": -7.7, "upper_mark_eV": -0.8}}, "shares_within_0.3_eV_of_the_valence_band_top_percent": {"N 2p": 88, "Sm 5d": 6, "P 3p": 1, "the rest": 5}, "shares_within_0.3_eV_of_the_conduction_band_bottom_percent": {"Sm 5d": 90, "N 2p": 8, "P 3p": 1, "the rest": 2}, "shares_of_the_highest_filled_state_percent": {"N 2p": 91, "Sm 5d": 3, "P 3p": 1, "the rest": 5}, "shares_of_the_lowest_empty_state_percent": {"Sm 5d": 94, "N 2p": 2, "P 3p": 1, "the rest": 2}}, "structure": {"cell": {"a": 9.053, "b": 11.345, "c": 4.891, "beta": 93.03}, "sites": [["Sm", "4e", 0, 0.0943, 0.25], ["Sm", "4e", 0, 0.7073, 0.25], ["P", "8f", 0.1945, 0.4278, 0.318], ["N", "8f", 0.0836, 0.3116, 0.2338], ["N", "8f", 0.1364, 0.1049, 0.7183], ["N", "8f", 0.1567, 0.4529, 0.6382]], "relaxed_in": "r²SCAN", "starting_structure": "a calculated one from the Alexandria database"}, "ground_state": {"method": "r²SCAN", "program": "our DFT code", "energy_above_hull_meV_per_atom": 251, "magnetic_order_without_4f_moments": "none"}, "run_times": {"this_property": ["Our DFT code, r²SCAN single point with density of states (20 atoms, 80 k-points, 768-point k-mesh for the density of states): 44 s on 16 vCPUs (Intel Xeon)."]}}